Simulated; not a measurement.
{"formula": "Co4RhS8", "space_group": "C2/m", "property": "optical response and colour of a metal", "method": {"name": "r²SCAN", "program": "dft", "known_error": "In our tests on 21 metals, its reflectance near 633 nm missed the measured one by 4 percentage points in the median, but by 19 to 28 in copper, TiN and AuAl₂, and in an earlier test by 38 in VN."}, "notes": ["The spectrum is that of independent particles, without local fields or spin–orbit coupling. The free electrons' damping isn't calculated, but taken as 0.1 eV. The transitions between bands are smeared by 0.1 eV, and their lifetimes, which would smooth peaks and dips, are left out.", "A reflectance is a flat surface's at normal incidence, and the colour is that of its mirror reflection in daylight. They and ε are means over polarisations. The film is free-standing and has that mean ε, and the sunlight is AM1.5G. The sphere is far smaller than the wavelength, and a value for a range is a mean over photon energy.", "The lowest plasmon is taken as the first energy at which ε₁ rises through zero with an ε₂ under 2, or under 5 if that zero is sharp. The strongest peak of energy loss can lie far higher. Over 8 eV ε₁ often grazes zero, so the plasmon can be many eV wide, and another zero could have counted. Its energy hasn't been tested against measurement."], "values": {"unscreened_plasma_energy_of_free_electrons_eV": 1.94, "least_unscreened_plasma_energy_over_polarisations_eV": 1.43, "polarisation_of_plasmon_and_onset": "in the direction in which the crystal conducts best", "lowest_plasmon_eV": 22.51, "interband_onset_eV": null, "reflectance_percent": {"450 nm": 43, "550 nm": 45, "633 nm": 46, "650 nm": 46}, "permittivity_at_633_nm": {"ε1": 6.9, "ε2": 17}, "interband_ε2": {"0.5 eV": 17, "0.75 eV": 19, "1 eV": 23, "1.25 eV": 19, "1.5 eV": 17, "2 eV": 17, "3 eV": 12, "5 eV": 6.8}, "colour_CIELAB": {"L*": 73, "a*": 1, "b*": 2, "C*": 2}, "sunlight_absorbed_by_an_opaque_piece_percent": 54, "daylight_through_a_10_nm_film_percent": 29, "width_of_hyperbolic_range_eV": 0.0, "absorption_of_a_small_sphere_in_water_um2_per_um3": {"400 to 700 nm": 15, "700 to 1350 nm": 5.4}, "mean_interband_ε2_from_800_to_2500_nm": 19}, "structure": {"cell": {"a": 10.488, "b": 6.642, "c": 7.713, "beta": 131.79}, "sites": [["Co", "4g", 0, 0.2684, 0], ["Co", "4i", 0.2736, 0, 0.5089], ["Rh", "2c", 0, 0, 0.5], ["S", "4i", 0.0148, 0, 0.8232], ["S", "4i", 0.4619, 0, 0.166], ["S", "8j", 0.2225, 0.2407, 0.6693]], "relaxed_in": "r²SCAN", "starting_structure": "a calculated one from the Alexandria database"}, "ground_state": {"method": "r²SCAN", "program": "dft", "energy_above_hull_meV_per_atom": 70, "magnetic_order": "none"}, "notes_on_the_results": {"notes": ["The free electrons' plasma energy is 1.94 eV (2.2 at 13° from c, 2.1 along b and 1.4 at 55° from a). The plasmon is given for light polarised in the direction in which the crystal conducts best. That polarisation's ε₁ first rises through zero at 0.50 eV, but with an ε₂ of 18 that is too damped to count as a plasmon. The lowest zero that is sharp, or has little loss, is the plasmon at 22.51 eV.", "Up to 8 eV, the mean ε₂ of the transitions between bands has a local peak of 23 at 1.0 eV. For light polarised in the direction in which the crystal conducts best, the ε₂ of the transitions between bands is already over 1 at 0.3 eV, the lowest energy that is looked at, so no onset is given. A clear window, in which it stays under 1 just above the plasmon, is looked for only where the plasmon lies under 5 eV.", "At 633 nm, depending on the polarisation, the reflectance runs from 40 to 50%, a contrast of 10 points.", "The absorption of a small sphere of it in water has no strong, clear peak between 0.5 and 5 eV, but rises to 63 μm² per μm³ by 5 eV. The sphere's plasmon needs ε₁ near −3.5 and a small ε₂.", "From 3.32 eV to 5.18 eV, ε₁ is negative for one polarisation and positive for another, and that is the widest of several such stretches. But to count as hyperbolic it has to be larger in size than ε₂ in both, and no such range is 0.05 eV wide. Within that stretch it comes nearest at 4.60 eV, where ε is −1.2 + 6.7i nearly perpendicular to the ab plane and 1.4 + 8.0i at 8° from a."]}, "run_times": {"this_property": ["r²SCAN single point with independent-particle optics (13 atoms, 294 k-points, 153 bands, k·p interpolation between the k-points): 50 s on 16 vCPUs (AMD EPYC)."]}}